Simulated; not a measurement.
{"formula": "Ta2WSeS5", "space_group": "Cm", "property": "electric field gradients and quadrupole couplings", "method": {"name": "r²SCAN+rVV10", "program": "dft", "known_error": "In our tests on 74 crystals, 83 quadrupole couplings of various elements lay typically 10% from the measured ones, and within 25% four times in five, though small ones can be far off."}, "notes": ["The gradients are for atoms at rest. Vzz is the tensor's principal value of largest size. A coupling is the size of eQVzz/h, for the isotope's tabulated quadrupole moment Q (Stone, IAEA, INDC(NDS)-0833, 2021). A site's number counts its element's sites in the structure's order.", "Spin–orbit coupling is left out, which can move the gradients at and beside Ta and W. In our tests it moved some heavy elements' by next to nothing, and Bi's in Bi₂Se₃ by over half.", "We haven't compared a gradient at W with measurement, so the known error doesn't cover it."], "caution": "Some of these results are doubtful; see the notes after them.", "structure": {"cell": {"a": 5.721, "b": 9.886, "c": 6.462, "beta": 107.01}, "sites": [["Ta", "4b", 0, 0.1676, 0], ["W", "2a", 0.4915, 0, 0.001], ["Se", "2a", 0.9145, 0, 0.2769], ["S", "2a", 0.7423, 0, 0.7576], ["S", "4b", 0.2508, 0.1643, 0.7501], ["S", "4b", 0.4155, 0.1643, 0.2505]], "relaxed_in": "r²SCAN+rVV10", "starting_structure": "a calculated one, made by putting other elements into a structure from the Materials Project or the Crystallography Open Database and relaxing it with the learned potential PET-OMat"}, "values": {"sites": {"Ta": {"Vzz_1e21_V_per_m2": -14.8, "asymmetry": 0.26, "isotope": "181Ta", "quadrupole_coupling_size_MHz": 1136, "highest_NQR_line_MHz": 242}, "W": {"Vzz_1e21_V_per_m2": -17.1, "asymmetry": 0.01}, "Se": {"Vzz_1e21_V_per_m2": 7.81, "asymmetry": 0.94}, "S1": {"Vzz_1e21_V_per_m2": -3.91, "asymmetry": 0.92, "Vzz_axis": "at 64° to its shortest bond (to W)", "isotope": "33S", "quadrupole_coupling_size_MHz": 6.56, "highest_NQR_line_MHz": 3.72}, "S2": {"Vzz_1e21_V_per_m2": -3.93, "asymmetry": 0.8, "Vzz_axis": "at 62° to its shortest bond (to W)", "isotope": "33S", "quadrupole_coupling_size_MHz": 6.59, "highest_NQR_line_MHz": 3.63}, "S3": {"Vzz_1e21_V_per_m2": -4.44, "asymmetry": 0.72, "Vzz_axis": "at 62° to its shortest bond (to W)", "isotope": "33S", "quadrupole_coupling_size_MHz": 7.46, "highest_NQR_line_MHz": 4.04}}}, "ground_state": {"method": "r²SCAN+rVV10", "program": "dft", "energy_above_hull_meV_per_atom": 21, "magnetic_order": "none"}, "notes_on_the_results": {"notes": ["By Löwdin's projections, S1's p orbital along the axis of Vzz holds 1.55 electrons, and the two across it 1.44 each on average; S2's p orbital along the axis of Vzz holds 1.55 electrons, and the two across it 1.44 each on average; S3's p orbital along the axis of Vzz holds 1.56 electrons, and the two across it 1.43 each on average. These counts move charge from anions to cations, so they compare only between sites with like neighbours, and to about 0.03 electron. In our tests an imbalance of under 0.2 electron followed the gradient poorly.", "At Ta, W and Se, a coarser mesh of k-points may change the gradient by up to a quarter, or by 0.04 × 10²¹ V/m² where it is small.", "Where the asymmetry is near 1, Vzz's sign and axis say little."]}, "run_times": {"this_property": ["r²SCAN+rVV10 single point with electric field gradients, 2 runs (9 atoms): 17 s (1,089 k-points) and 43 s (2,352 k-points) on 16 vCPUs (AMD EPYC).", "r²SCAN+rVV10 single point (9 atoms, 567 k-points): 19 s on 16 vCPUs (AMD EPYC).", "Together these used 21 vCPU-minutes."]}}